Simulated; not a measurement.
{"formula": "MgCoF6", "space_group": "P-31c", "property": "electronic permittivity and Born charges", "method": {"name": "HSE06 perturbation theory, with the ions held, on the structure from r²SCAN+U (U = 2.3 eV on Co), in its magnetic order and averaged over that order's domains", "program": "dft", "known_error": "In our tests of HSE06 on 15 magnetic insulators, beside four in which it gave no value or didn't finish, the electronic permittivity was typically 6% from the measured one, and no crystal's mean error was much over 10%, except in two compounds of Eu, whose values were 20 and 51% too high."}, "notes": ["The indices and the reflectance, at normal incidence, hold well below the gap and above the vibrations, and the polarisability is by Clausius and Mossotti's relation. A single permittivity is a mean over directions, and the single index and the reflectance follow from the mean electronic permittivity. The principal indices are listed lowest first, and the birefringence is their spread.", "Tensors have x along a and y in the plane of a and b, and a Born tensor is that of the atom at its site's listed position, with a row for each direction of the field.", "The structure's stability wasn't tested in HSE06.", "The remaining notes are on the crystal's structure and ground state.", "In our tests on five chlorides and bromides, the gap in r²SCAN with a U was up to 1.5 eV too narrow. We have tested no fluoride, whose gap may be several eV too narrow.", "r²SCAN+U can choose the wrong magnetic order, or give one to a crystal that really has none."], "caution": "The crystal's structure or ground state is in some doubt; see the notes after the results.", "structure": {"cell": {"a": 4.778, "c": 8.826}, "sites": [["Mg", "2c", "1/3", "2/3", 0.25], ["Co", "2b", 0, 0, 0], ["F", "12i", 0.0137, 0.3122, 0.1165]], "relaxed_in": "r²SCAN+U (U = 2.3 eV on Co)", "starting_structure": "a calculated one from the Alexandria database"}, "values": {"electronic_permittivity": 2.64, "refractive_index": 1.63, "principal_refractive_indices": [1.625, 1.625, 1.628], "birefringence": 0.003, "reflectance_below_the_gap": 0.057, "electronic_polarisability_Å3_per_formula_unit": 7.37, "electronic_permittivity_tensor": [[2.64, 0, 0], [0, 2.64, 0], [0, 0, 2.65]], "born_charges_e": [{"site": "Mg", "mean": 2.56, "tensor": [[2.42, 0, 0], [0, 2.42, 0], [0, 0, 2.84]]}, {"site": "Co", "mean": 3.18, "tensor": [[3.17, 0.04, 0], [-0.04, 3.17, 0], [0, 0, 3.2]]}, {"site": "F", "mean": -0.96, "tensor": [[-0.53, 0.34, 0.24], [0.17, -1.33, -0.64], [0.12, -0.64, -1.01]]}]}, "ground_state": {"method": "r²SCAN+U", "program": "dft", "energy_above_hull_meV_per_atom": 11, "magnetic_order": "antiferromagnetic"}, "notes_on_the_results": {"notes": ["The remaining notes are on the crystal's structure and ground state.", "The crystal lies 11 meV per atom above another structure of this formula, one from the Materials Project in space group R-3."]}, "run_times": {"this_property": ["HSE06 single point (32 atoms, 16 k-points, spin-polarised): 14 min on 16 vCPUs (Intel Xeon).", "HSE06 DFPT permittivity and Born charges with their ground state (32 atoms, 16 k-points, spin-polarised): 16 min on 32 vCPUs (Intel Xeon).", "Together these used 12 vCPU-hours."]}}